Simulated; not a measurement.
{"fragment": "Co(tmeda)Cl2", "formula": "CoC6H16N2Cl2", "covered_by": "Co*, 32 in the cell, or 20.5 a nm²", "abbreviations": {"tmeda": "tetramethylethylenediamine, C6H16N2"}, "face": "CoSi(100)", "about": "Part of a network of reactions for the thermal atomic layer deposition of CoSi on itself. The slab was cut from the crystal at rev-vdW-DF2's lattice (a = 4.419 Å), and is 7.5 Å thick, with its lowest 50% of atoms held and Co and Si outermost. In rev-vdW-DF2 it had the lowest surface energy, by only 1 to 3%, of 29 endings of 6 low-index faces that aren't polar, each in its smallest cell, at chemical potentials midway between those of the film's equilibria with its two neighbouring solids. In rev-vdW-DF2's tests of this slab with Cl, CO and an adatom, a finer k-mesh than the energies' moved an energy of adsorption by up to 0.008 eV (0.5%), a wider cell (where the site was the same) by 0.005 eV (0.3%), and more held layers by 0.01 eV (0.7%), where the percentages are of those energies' mean size. The clean slab has no moment in rev-vdW-DF2, but r²SCAN+rVV10 has a magnetic state that is 20 meV an atom lower, which isn't used.", "method": "Plane-wave PAW DFT in our DFT code. rev-vdW-DF2 made the structures and vibrations, from starts that learned potentials proposed, and r²SCAN+rVV10, optB88-vdW and RPBE are single points on those structures. optB88-vdW is close kin to rev-vdW-DF2, so their agreement shows little. RPBE has no dispersion, so it binds large fragments too weakly, to the slab and to each other. A star marks what is adsorbed. Energies are electronic, with no zero-point energy unless they say so. PET-MAD ran with D3 dispersion. The slab is Co64Si64, with its lowest 64 atoms held, in a cell of 1.56 nm² by 30 Å, with a dipole correction. Its k-mesh is 2×2 shifted for structures and 2×2 shifted for energies, which are extrapolated from a Gaussian smearing of 0.2 eV. Each energy had a search for lower electronic states. rev-vdW-DF2's also tested for a magnet, and the other methods have spin only where it found one. In a bond or a structure the slab's atoms are marked (s) and the layer's (l), and z is from the slab's highest atom under the layer alone. Atoms count as bonded within 1.22 times the sum of their covalent radii plus 0.1 Å, and hollows of different stacking aren't told apart. Wavenumbers are with the slab held still, so by the reduced mass the stretch of a bond to one of its atoms is too low, by up to about half where that atom is much the lighter. The layer is held still too, so the stretch of a heavy atom's bond to one of its light atoms can be several times too low. The layer serves as the surface. Its atoms stay near their places in the lowest arrangement found in which all touch the slab, and none of the slab's moves by over about 1.8 Å. Each energy is taken against that layer alone. Whatever the equation names is added to the whole layer. Whether such a layer would form, or last at a process's temperature, isn't tested here.", "the_layer_alone_in_rev-vdW-DF2": {"copies_by_their_bonds": {"Co to 1 Co and 1 Si": 16, "Co to 2 Co and 3 Si": 8, "Co to 3 Co and 2 Si": 8}, "contacts_of_bonding_length_between_copies": {"Co–Co": 96}}, "known_errors": ["Against 9 binding energies of H, O and small molecules on Ru, Rh and Ir, derived from measurements, the mean absolute error was 0.33 eV (29% of the mean size) in rev-vdW-DF2, 0.49 (43%) in r²SCAN+rVV10, 0.33 (29%) in optB88-vdW and 0.29 (25%) in RPBE. In rev-vdW-DF2, all of them were too strong. RPBE's error is mostly that of NH₃ and two alkanes, which it binds too weakly or not at all. In rev-vdW-DF2, 7 differences between them of over 0.2 eV (0.61 on average) were 25% off, and 100% had the right sign. So rev-vdW-DF2 missed our pass mark (0.2 eV and 25%, with differences under 50% off and 85% right in sign). Trends between faces are barely tested. No measured case had a halogen, a precursor or a large ligand, or was on Mo or a compound.", "In all 26 whole reactions that were checked against tabulated enthalpies (of metal halides, carbonyls and RuO₄), all four methods put the way from the gaseous precursor to the film too far uphill, by a mean 1.6 to 1.9 eV a molecule (47% to 57% of the mean size). Their spread doesn't show this error, and how it's shared among the steps is unknown.", "That check is of clean faces. Among spectators only two values were checked, water's binding among O on Ru and CO's barrier to burning among O on Rh (with 0.44 of a layer, against the measured 0.5), and the mean absolute error was 0.18 eV (20% of the mean size) in rev-vdW-DF2, 0.33 (37%) in r²SCAN+rVV10, 0.18 (21%) in optB88-vdW and 0.27 (30%) in RPBE. These are too few for a pass.", "A lower arrangement may exist. A fragment that is no step's reactant has seldom had such a start.", "Of 161 random states and tops on covered faces, a search twice as long from another seed found one lower by over 0.1 eV for 29 (18%), by 1.12 eV at most, and only a higher one for 25. It found one for 1 of the 2 that had none.", "In 14 random cases with no spin in the narrower cells, VASP's r²SCAN+rVV10 gave the saddles' heights over their two ends within 0.008 eV of this program's on average (1.0% of their mean size), and 0.04 eV at worst."], "search": "The learned potential PET-MAD relaxed 112 starts, and then 96 changes to the lowest. The starts brought the free molecule down onto the layer, and as that could bond its centre to the surface, 72 more were docked. Another learned potential relaxed the lowest again, with more starts. DFT relaxed 4 of the proposed structures.", "reaction": "Co(tmeda)Cl2(g) → Co(tmeda)Cl2*", "its_energy_eV": {"covered": {"rev-vdW-DF2": -3.24, "optB88-vdW": -3.27, "RPBE": -1.09, "range": "2.18 eV, 86% of their mean size (0.03 eV without RPBE)", "signs": "agree"}, "clean": {"rev-vdW-DF2": -3.72, "optB88-vdW": -3.66, "RPBE": -1.14}}, "rise_from_the_clean_face_eV": {"rev-vdW-DF2": 0.48, "optB88-vdW": 0.39, "RPBE": 0.05, "range": "0.43 eV, 140% of their mean size (0.09 eV without RPBE)", "signs": "agree"}, "in_rev-vdW-DF2": {"bonded": "Co to 2 Co; Cl to 2 Co (×2)", "bonded_on_the_clean_face": "Co to 2 Co and 2 Si; N to 1 Co; Cl to 1 Co (×2)", "bonds_to_the_slab_Å": {"Co1–Co(l)": [2.37, 2.37], "Cl26–Co(l)": [2.28, 2.3], "Cl27–Co(l)": [2.27, 2.32]}, "own_bonds_Å": {"Co1–N6": 2.16, "C2–N6": 1.48, "N6–C7": 1.48, "N6–C11": 1.49, "C11–C14": 1.52, "Co1–N17": 2.21, "C14–N17": 1.48, "N17–C18": 1.48, "N17–C22": 1.48, "Co1–Cl26": 2.48, "Co1–Cl27": 2.46}, "bader_charge_e": -0.28, "bader_charges_e": {"Co1": 0.67, "C2": 0.29, "N6": -0.95, "C7": 0.3, "C11": 0.31, "C14": 0.31, "N17": -0.94, "C18": 0.3, "C22": 0.29, "Cl26": -0.56, "Cl27": -0.56}, "work_function_eV": {"the_layer_alone": 5.01, "with_it": 3.56}, "moment_of_the_cell_μB": {"the_layer_alone": 54.99, "with_it": 55.8}, "wavenumbers_cm-1": "34 45 52 61 73 91 112 117 139 160 181 188 204 211 219 231 237 242 267 273 274 302 324 373 380 432 436 459 488 571 754 781 914 936 987 987 1002 1024 1039 1083 1085 1100 1144 1168 1188 1223 1225 1265 1267 1332 1362 1390 1392 1412 1421 1424 1428 1430 1432 1441 1441 1449 1450 1454 1456 2883 2891 2892 2895 2897 2900 2973 2980 2987 2991 2998 3006 3044 3056 3056 3062", "structure_Å": "Co1 0.00 0.00 4.21; C2 1.32 2.44 5.52; H3 1.88 2.61 4.59; H4 0.33 2.91 5.41; H5 1.86 2.91 6.36; N6 1.17 0.98 5.73; C7 2.53 0.42 5.86; H8 2.49 -0.65 6.12; H9 3.05 0.52 4.90; H10 3.09 0.96 6.64; C11 0.38 0.73 6.97; H12 -0.44 1.47 6.99; H13 1.00 0.91 7.87; C14 -0.19 -0.68 7.00; H15 -0.69 -0.86 7.97; H16 0.62 -1.42 6.91; N17 -1.13 -0.92 5.87; C18 -2.44 -0.29 6.15; H19 -2.33 0.78 6.36; H20 -2.92 -0.79 7.01; H21 -3.08 -0.40 5.27; C22 -1.38 -2.37 5.71; H23 -2.02 -2.53 4.83; H24 -0.43 -2.90 5.55; H25 -1.88 -2.77 6.61; Cl26 -1.62 1.87 4.03; Cl27 1.39 -2.02 4.06; Co(l) 0.22 -1.25 2.21; Co(l) -0.54 1.09 2.18; Co(l) -2.93 2.04 2.14; Co(l) 2.64 -2.10 2.16"}, "notes": ["Co(tmeda)Cl2* is bound differently on the clean face (Co to 2 Co and 2 Si; N to 1 Co; Cl to 1 Co (×2)), so the two faces' values are of unlike states."], "doubts": ["Some of these results are doubtful; see the notes after them."], "notes_on_the_results": {"doubts": ["Co(tmeda)Cl2* has a moment, but r²SCAN+rVV10 would make the whole slab a magnet. So that method ran without spin, and its energy includes rev-vdW-DF2's change with spin, of -6.86 eV.", "Co(tmeda)Cl2* has a moment in RPBE that differs from rev-vdW-DF2's by over 2 μB, so that energy may include the slab's own magnetism.", "In rev-vdW-DF2 3 of 4 starts of Co(tmeda)Cl2* didn't stay as they were. The lowest of those became Co(tmeda)* + 2 Cl*, 0.79 eV below the given state, which may be short-lived.", "On PET-MAD 21 of 112 starts of Co(tmeda)Cl2* broke up, so it may split as it lands. Its state is only the lowest that stayed whole.", "Co(tmeda)Cl2* on the clean face has a moment, but r²SCAN+rVV10 would make the whole slab a magnet. So that method ran without spin, and its energy includes rev-vdW-DF2's change with spin, of -0.00 eV.", "The layer alone has a moment, but r²SCAN+rVV10 would make the whole slab a magnet. So that method ran without spin, and its energy includes rev-vdW-DF2's change with spin, of -6.51 eV."]}, "run_times": ["a search for a fragment's layers with the learned potential PET-MAD (165 atoms): 9,446 s on 16 vCPUs (AMD EPYC).", "anneals by molecular dynamics, and relaxations with a learned potential, and not DFT (160 atoms): 124 s on one shared H100.", "relaxations with a learned potential, and not DFT, 2 runs (160 to 187 atoms): 2 to 25 s each on one shared H100.", "rev-vdW-DF2 relaxation of a slab in our DFT code, 8 runs (160 to 187 atoms): 483 to 4,903 s each on 16 vCPUs (AMD EPYC, Intel Xeon).", "rev-vdW-DF2 single point on a slab in our DFT code, with a search for lower electronic states, 6 runs (160 to 187 atoms): 92 to 1,503 s each on 16 vCPUs (AMD EPYC, Intel Xeon).", "a search for a fragment's poses with the learned potential PET-MAD (187 atoms): 3,468 s on 16 vCPUs (AMD EPYC).", "r²SCAN+rVV10 single point on a slab in our DFT code, with a search for lower electronic states, 2 runs (160 to 187 atoms): 490 to 660 s each on 16 vCPUs (AMD EPYC, Intel Xeon).", "optB88-vdW single point on a slab in our DFT code, with a search for lower electronic states, 2 runs (160 to 187 atoms): 2,169 to 2,259 s each on 16 vCPUs (AMD EPYC, Intel Xeon).", "RPBE single point on a slab in our DFT code, with a search for lower electronic states, 2 runs (160 to 187 atoms): 1,068 to 2,406 s each on 16 vCPUs (AMD EPYC, Intel Xeon).", "rev-vdW-DF2 force constants of an adsorbate by finite differences in our DFT code, 5 runs (187 atoms): 1,699 to 6,199 s each on 16 vCPUs (AMD EPYC, Intel Xeon)."]}